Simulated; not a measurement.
{"formula": "Ca4LaO(BO3)3", "space_group": "Cm", "property": "point defect", "of": {"defect": "Mg on La's site"}, "method": {"name": "HSE06 supercell at one k-point, with the atoms held where r²SCAN left them after a search in PBEsol, and corrected for its size", "program": "VASP 6.6.1, with our DFT code for the band gap and the permittivities, and pydefect 0.10.1 for the correction", "known_error": "Only two deep acceptors' levels were checked, which were 0.06 and 0.13 eV deeper than measured; it binds localised holes less deeply than our study in r²SCAN, by up to 2 eV in the widest gaps."}, "notes": ["Charges from +3 to −1 were calculated, in a supercell of 72 atoms whose images lie 9.8 Å apart. There, at one mean-value k-point, away from Γ, VASP relaxed 20 defect structures with PBEsol, and then, with r²SCAN, the best at each charge that the defect held. A relaxation stops, often at its first step in the second functional, once it is predicted to gain under 4 meV more in the first or 8 meV in the second, and that gain is counted. One that runs out of steps may have up to 50 meV left. The size correction (after Kumagai and Oba) uses a static permittivity of 8.8 to 14.7 by axis.", "Only the nearest neighbours are listed, so longer bonds may be left out.", "The remaining notes are on the crystal's structure and ground state.", "The gap in r²SCAN is typically 20 to 30% too narrow, by our tests."], "caution": "Some of these results are doubtful; see the notes after them.", "structure": {"cell": {"a": 8.147, "b": 16.047, "c": 3.628, "beta": 101.4}, "sites": [["Ca", "4b", 0, 0.1144, 0], ["Ca", "4b", 0.1287, 0.3186, 0.3381], ["La", "2a", 0.3532, 0, 0.6652], ["B", "2a", 0.7412, 0, 0.3764], ["B", "4b", 0.3128, 0.1958, 0.7578], ["O", "2a", 0.1734, 0, 0.0818], ["O", "2a", 0.5683, 0, 0.279], ["O", "4b", 0.1601, 0.1687, 0.5588], ["O", "4b", 0.322, 0.2707, 0.9453], ["O", "4b", 0.326, 0.4252, 0.4247], ["O", "4b", 0.4554, 0.1485, 0.7631]], "relaxed_in": "r²SCAN", "starting_structure": "a measured one from the Crystallography Open Database"}, "values": {"host_band_gap_eV": 6.06, "stable_charges": null, "transition_levels": [{"charges": "+2/0", "above_valence_band_eV": null, "below_conduction_band_eV": null}, {"charges": "0/-1", "above_valence_band_eV": 0.62, "below_conduction_band_eV": 5.44}]}, "ground_state": {"method": "r²SCAN", "program": "our DFT code", "energy_above_hull_meV_per_atom": 1, "magnetic_order": "none"}, "notes_on_the_results": {"notes": ["VASP then ran HSE06 on four of the defect's structures and on the perfect cell, with the atoms held. Those are the states that were stable in r²SCAN or might become so, and the hybrid hasn't tested any other charge. The valence-band top is the perfect cell's highest level, moved by r²SCAN's step from its k-point to the true top, and the gap of 6.1 eV is HSE06's by our DFT code.", "The study in r²SCAN has these doubts. The closed shell at a charge of +1 came out unstable beside a stable open one, from whose structure it wasn't started. So a lower form or spin of it may have been missed, and its energy and levels aren't settled. By this method a hole also traps itself in the perfect crystal, by 0.88 eV, so no more than the rest of its depth binds it to the defect. The hybrid ran only on its structures, so a level beside a charge of +1 isn't settled here either.", "As the Fermi level rises through the gap, the defect's charge seems to go from +2 to 0, then −1. (+2/0) isn't settled, and came out 0.56 eV above the valence-band top and 5.50 eV below the conduction-band bottom. It takes more than one electron at once (negative U), and there the charge +1 lies 0.13 eV higher. (0/−1) lies 0.62 eV above the valence-band top and 5.44 eV below the conduction-band bottom.", "Counting from the valence-band top, the study from r²SCAN's energies, in the same gap, has (+2/0) unsettled at 0.03 eV; (0/−1) at 1.46 eV. That study's energy at a charge of 0 isn't plain r²SCAN's, whose self-interaction tends to spread a carrier. The trapped hole's energy is taken from its orbital, as calculated in the same structure without that carrier. Not all of that study's levels are settled.", "At a charge of −1, it has 6 O at 2.13 to 2.43 Å, where La had 6 O at 2.30 to 2.55 Å. At a charge of 0, with one unpaired electron and 67% of the atoms' spin on one O, it has 6 O at 2.04 to 2.51 Å, where La had 6 O at 2.30 to 2.55 Å. At a charge of +2, with one unpaired electron and 91% of the atoms' spin on two O, it has 5 O at 1.96 to 2.27 Å, where La had 6 O at 2.30 to 2.55 Å (of which 1 O is now 3.11 Å away), and lies 0.5 Å off the site, and one O atom has moved 2.3 Å off its site, and two O have formed a bond of 1.34 Å.", "At a charge of +2, HSE06 leaves a force of 1.4 eV/Å, net of any in the perfect cell, on an atom, so that state might gain up to some tenths of an eV by relaxing. With self-interaction taken out, the study in r²SCAN traps a hole 1.46 eV from the valence-band top, at a charge of 0. Methods can differ by half an eV or more on such a carrier, even on one structure.", "Much of the conduction-band bottom lies on La, whose 4f levels r²SCAN misplaces, so the defect's levels are less sure than usual.", "HSE06 often makes so wide a gap too narrow, by a few tenths of an eV or, in the widest, by over 2 eV, so levels may lie further from one edge or both than is given, and one just inside the true gap may be missed."]}, "run_times": {"this_property": ["Our DFT code, r²SCAN single point (18 atoms, 48 k-points): 15 s on 4 vCPUs (AMD EPYC).", "Our DFT code, HSE06 single point (18 atoms, 24 k-points): 41 s on 16 vCPUs (AMD EPYC).", "Our DFT code, r²SCAN single point with band energies (18 atoms, 81 k-points, bands at 4 k-points): 18 s on 4 vCPUs (AMD EPYC).", "Our DFT code, r²SCAN DFPT Γ-point phonons, permittivity and Born charges with their ground state (18 atoms, 48 k-points, further k-points of its own for the field's response): 48 s on 16 vCPUs (AMD EPYC).", "pydefect, finite-size charge corrections, 35 runs: 2 to 4 s each on 4 vCPUs, summing to 1.7 min.", "Its runs, timed or not, include those on the perfect crystal, and the semilocal search for the defect's structures."]}}